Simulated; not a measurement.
{"series": "Exchange of hydroxide, oxide or water for C₂H₄O₂, to give M(VI) with 1 × acetate, at a net charge of −1", "what_changes": "the element M", "about": "These values are gathered from the members' own records, and the series may have further members that aren't given here. A pair of members is compared in the methods that have both. The methods disagree on it if two put it in opposite orders, each by more than any stated margin, and it's otherwise too close to tell if one is within that margin. Signs are counted likewise. A percentage is null where the mean size is within the margin. Agreement between methods doesn't show that they're right.", "quantities": [{"quantity": "log₁₀ K of exchange, with 12 outer waters", "methods_and_checks": ["Single points in def2-TZVPD and SMD water, with any CCSD(T) in a local approximation (DLPNO) and near its basis limit, on B3LYP-D4's structures and vibrations of the lowest forms that a learned potential proposed, at 25 °C. Any CCSD(T) has ωB97M-V's outer waters. All methods share their arrangements, which scatter by about 6 kJ/mol a solute, so small differences between members may be chance. We found too few measured constants of this sort to check it. As a rough guide, this is the check of our binding constants. Against 553 binding constants that were measured, or follow from measured constants, ωB97M-V's values with 12 outer waters were 2.5 powers of ten off on average (50% of their mean size), with a mean error of +1.8.", {"for": ["W"], "about": "The local approximation can err more for a metal's oxo ions than for other species. On seven such reactions it was within 0.04 eV of canonical CCSD(T) for four, and off by 1.0, 2.2 and 2.3 powers of ten for the rest, the last being for HMnO₄'s pKa with no outer waters, which it puts at −2.0 against the canonical −4.3 (about 50% off)."}], "members": [{"member": "Mo", "note": "[MoO₃(OH)]⁻ + C₂H₄O₂ ⇌ [MoO₃(C₂H₃O₂)(H₂O)]⁻.", "ωB97M-V": -0.4, "PBE0-D3(BJ)": -4.3, "r²SCAN-D4": -2.1}, {"member": "Te", "note": "[TeO(OH)₅]⁻ + C₂H₄O₂ ⇌ [TeO(C₂H₃O₂)(OH)₄]⁻ + H₂O.", "ωB97M-V": -0.7, "PBE0-D3(BJ)": -1.0, "r²SCAN-D4": -0.9, "CCSD(T)": -0.3}, {"member": "W", "note": "[WO₃(OH)]⁻ + C₂H₄O₂ + H₂O ⇌ [WO₂(C₂H₃O₂)(OH)₂(H₂O)]⁻.", "ωB97M-V": 3.0, "PBE0-D3(BJ)": -2.1, "r²SCAN-D4": 1.4, "CCSD(T)": 1.2}], "agreement": {"margin": 0.5, "all methods": {"on_each_member's_sign": {"agree": 0, "disagree": 1, "too_close_to_tell": 2}, "on_each_pair's_order": {"agree": 1, "disagree": 1, "too_close_to_tell": 1}}, "PBE0-D3(BJ) against ωB97M-V": {"on_each_member's_sign": {"agree": 1, "disagree": 1, "too_close_to_tell": 1}, "on_each_pair's_order": {"agree": 1, "disagree": 1, "too_close_to_tell": 1}, "mean_difference": -3.1, "mean_absolute_difference_as_percent_of_the_mean_size": 226.8, "mean_absolute_difference_in_changes_between_members_as_percent_of_their_mean_size": 129.7}, "r²SCAN-D4 against ωB97M-V": {"on_each_member's_sign": {"agree": 2, "disagree": 0, "too_close_to_tell": 1}, "on_each_pair's_order": {"agree": 2, "disagree": 0, "too_close_to_tell": 1}, "mean_difference": -1.17, "mean_absolute_difference_as_percent_of_the_mean_size": 85.4, "mean_absolute_difference_in_changes_between_members_as_percent_of_their_mean_size": 40.5}, "CCSD(T) against ωB97M-V": {"on_each_member's_sign": {"agree": 1, "disagree": 0, "too_close_to_tell": 1}, "on_each_pair's_order": {"agree": 1, "disagree": 0}, "mean_difference": -0.7, "mean_absolute_difference_as_percent_of_the_mean_size": 59.5, "mean_absolute_difference_in_changes_between_members_as_percent_of_their_mean_size": 59.5}}}, {"quantity": "log₁₀ K of exchange, with no outer waters", "methods_and_checks": ["Single points in def2-TZVPD and SMD water, with any CCSD(T) in a local approximation (DLPNO) and near its basis limit, on B3LYP-D4's structures and vibrations of the lowest forms that a learned potential proposed, at 25 °C. Each species' form was chosen by ωB97M-V, allowing for outer waters, and so needn't be its lowest without them, or in another method. We found too few measured constants of this sort to check it. As a rough guide, this is the check of our binding constants. Against 553 binding constants that were measured, or follow from measured constants, ωB97M-V's values with no outer waters were 9.3 powers of ten off on average (185% of their mean size), with a mean error of +9.3.", {"for": ["Mo", "W"], "about": "The local approximation can err more for a metal's oxo ions than for other species. On seven such reactions it was within 0.04 eV of canonical CCSD(T) for four, and off by 1.0, 2.2 and 2.3 powers of ten for the rest, the last being for HMnO₄'s pKa with no outer waters, which it puts at −2.0 against the canonical −4.3 (about 50% off)."}], "members": [{"member": "Mo", "note": "[MoO₃(OH)]⁻ + C₂H₄O₂ ⇌ [MoO₃(C₂H₃O₂)]⁻ + H₂O.", "ωB97M-V": -1.7, "PBE0-D3(BJ)": -1.9, "r²SCAN-D4": -1.9, "LC-ωPBE-D3(BJ)": -1.7}, {"member": "Te", "note": "[TeO(OH)₅]⁻ + C₂H₄O₂ ⇌ [TeO(C₂H₃O₂)(OH)₄]⁻ + H₂O.", "ωB97M-V": -1.0, "PBE0-D3(BJ)": -0.3, "r²SCAN-D4": 0.1, "LC-ωPBE-D3(BJ)": -1.1, "CCSD(T)": -0.5}, {"member": "W", "note": "[WO₃(OH)]⁻ + C₂H₄O₂ + H₂O ⇌ [WO₂(C₂H₃O₂)(OH)₂(H₂O)]⁻.", "ωB97M-V": -0.8, "PBE0-D3(BJ)": -1.8, "LC-ωPBE-D3(BJ)": -1.0, "CCSD(T)": -2.6}]}, {"quantity": "the product's shortest bond from the centre to that ligand, in Å", "methods_and_checks": ["B3LYP-D4 in C-PCM water, with no outer waters. Each species' form was chosen by ωB97M-V, allowing for outer waters, and so needn't be its lowest without them, or in another method."], "members": [{"member": "Mo", "note": "In [MoO₃(C₂H₃O₂)]⁻.", "B3LYP-D4": 1.977}, {"member": "Te", "note": "In [TeO(C₂H₃O₂)(OH)₄]⁻.", "B3LYP-D4": 2.148}, {"member": "W", "note": "In [WO₂(C₂H₃O₂)(OH)₂(H₂O)]⁻.", "B3LYP-D4": 2.221}]}]}